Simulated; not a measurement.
{"property": "capture of carriers at a defect's level", "host": "4H-SiC", "formula": "SiC", "space_group": "P6_3mc", "defect": "N on a site of C next to an interstitial N", "symbol": "N_C–N_i", "level": "(+1/0)", "lies_on": "the hexagonal site of C", "method": "Every value is calculated by DFT, and not measured, in our plane-wave PAW DFT code. Each is under its method's name: the screened hybrid HSE06; DD-r²SCAN, which is r²SCAN with a share of 1/ε∞ = 0.151 of unscreened exact exchange; the middle-range hybrid HISS; or plain r²SCAN, whose gap is too narrow. The cell has 160 sites, on r²SCAN's lattice, with a shifted 2×2×2 k-mesh and smooth cutoffs centred on 480 eV (HSE06 and HISS) and 510 eV (DD-r²SCAN and r²SCAN). Each charge's start came from a search of many sites, shapes and spins in r²SCAN and HSE06, on an earlier build. HSE06 relaxed those starts. To find two states that a downhill path joins, one charge's structure is then given the other charge and relaxed. Each method relaxed both states at those spins, and followed each along the line through the minima, with closed shells kept unpolarised. Lower electronic states were searched for at both minima's structures, and not at the other points. The points take a looser SCF tolerance than the default, which moved a test's energy by under 0.2 meV. Where the carrier leaves its orbital on the defect, the difference of the two curves is extended as a straight line. Levels have Kumagai and Oba's correction (Phys. Rev. B 89, 195205), and count from that method's own band edges. The ions beyond the cell are added, as a second vibration that a point charge displaces, to the relaxation energies, Huang–Rhys factors, light, barriers and cross-sections. Cross-sections follow Alkauskas, Yan and Van de Walle (Phys. Rev. B 90, 075202), on each method's anharmonic curves. All take HSE06's electron–phonon coupling with the bands within 26 meV of the edge, uncorrected for the cell's charge, and a point charge's Sommerfeld factor at HSE06's harmonic mean mass. That analysis is by our own code. There is no spin–orbit coupling, dispersion term, vibrational entropy or narrowing of the gap by vibrations.", "lab_check": {"result": "This kind missed most of the marks that were set before it was compared with measurements. Only its levels passed. The figures are HSE06's, mostly for Si, Ge and GaN, and no gate oxide or silicon nitride was checked.", "levels": "Passed in HSE06 and DD-r²SCAN, and missed in the other two. 55 of 57 were found, and missed by 0.13 eV on average (10% of the gap), and by up to 0.67. DD-r²SCAN's missed by 0.13, HISS's by 0.18 and r²SCAN's by 0.28. Differences within a host missed by 0.14 eV, which is 90% of their mean size, though those over 0.2 eV had the right sign in 93% of pairs. The only three in oxides (Ga₂O₃ and ZnO) were all about 0.4 eV too shallow (34 to 71% of their depth). HSE06's gaps of GaN and AlN are 8% too narrow, and the other hybrids' 5 to 16% too wide. Oxides' gaps may be further off.", "relaxation_energies": "Missed. 20 were too large by 0.17 eV on average (53% of the measured mean), as an offset and not a factor, and the other hybrids' were larger still. In GaN about 0.07 eV of that comes from how the measured ones are defined. Changes within a host were good to 28%, and those over 0.1 eV had the right sign in 96% of pairs. Ten phonon energies were 37% too low, largely as they leave out the ions beyond the cell.", "light": "Missed. All 16 energies were too low, by 0.45 eV on average (17%; DD-r²SCAN's missed by 12% and HISS's by 11%) and by up to 1.3 in ZnO, though changes over 0.2 eV within a host all had the right sign. Ten widths in GaN were within 11% on average, but their order was unreliable.", "cross_sections": "Missed badly. 30 of 44 got a value. The 16 that release under three times their relaxation energy were off by a median factor of 10, and by up to 10⁵. The other 14 were off by a median factor of about 6,000, and by up to 10¹⁰ or more, nearly all too low, as were all 7 at attractive centres.", "barriers": "Missed. The cross-sections' own had a value for only 11, which missed by 0.02 eV on average, or as much as their size. Of the 16 classical barriers on the curves, 8 were under 0.1 eV, and the rest were 0.12 to 2.3 eV. So a high barrier or a small cross-section here doesn't show that the real capture is slow."}, "known_error": "A random sample, of 69 levels of 25 defects, was repeated in HSE06 in a cell about twice as large, at one k-point. In gaps over 2 eV the levels moved by 0.3% of the gap on average, the relaxation energies by 1.5% of their mean and the barriers by 5% of theirs. In narrower gaps those were 1.3%, 7% and 27%, the last mostly in a few cases. Cross-sections typically moved under twofold, but at worst by over 10⁵ (in Ge). By the later, fuller set of those repeats, about one in nine distances between the minima, and one in seven Huang–Rhys factors, moved by 10% or more. Searching 26 crossings in all coordinates changed their barriers by about 20% of their mean, and lowered 5 by over 0.1 eV. In a small cell, VASP's HSE06 repeated 172 sums of the two relaxation energies to 0.3% of their mean in the wider gaps, and to 0.5% in the narrower. In one more it ended in another electronic state, and was 55% higher. A barrier that rests on an extended curve is rough. Searching 61 defects again, with three times the random moves, found a lower state at 7 of their 183 stable charges (4%).", "definitions": "Q is the mass-weighted distance along the straight line from the higher charge's minimum (x = 0) to the lower's (x = 1). A charge's relaxation energy is its energy at the other's structure above its own minimum. Its phonon energy is from the cell's curvature along Q about that minimum, and its Huang–Rhys factor counts the phonons in its relaxation. A barrier on the curves is the least classical energy at which the two states meet, with the carrier at its band's edge. Tunnelling or a crossing off the line can make a real activation energy far lower, and a repulsive centre's field adds to it. Marcus's is (released − λ)²/4λ, for the mean relaxation energy λ, where the two are within twofold. A capture is inverted if it releases more than the final charge's relaxation energy. Light's energies are vertical ones, between the level and that band's edge. They're given where they lie in the gap and both charges keep the carrier on the defect, and don't show that it glows. A width is at half height, for a Gaussian. It takes one vibration along the line for all those in the cell, and so is narrower than they would give wherever soft and stiff ones both take part. A cross-section is for direct capture by many phonons alone, into one final structure, and is the coefficient over √(3kT/m), with the density-of-states mass. It leaves out capture through excited or hydrogen-like states, other vibrations, Auger capture and light, so a real one can be far larger. The carrier is taken to be in its band, though many oxides trap holes by themselves. A host's atom between the sites, with an empty site beside it, has sometimes just swung aside by about 1 Å, with its bonds whole. A small v is a vacancy.", "notes_with_values_in_HSE06_unless_they_name_another_method": ["Some of these results are doubtful; see the notes after them."], "band_gap_eV": {"HSE06": 3.14, "DD-r²SCAN": 3.5, "HISS": 3.68, "r²SCAN": 2.61}, "level_above_valence_band_eV": {"HSE06": 0.26, "DD-r²SCAN": 0.41, "HISS": 0.44, "r²SCAN": -0.02}, "distance_between_the_minima_u½Å": {"HSE06": 0.95, "DD-r²SCAN": 0.9, "HISS": 0.9, "r²SCAN": 0.87}, "longest_move_of_an_atom_Å": {"HSE06": 0.11, "DD-r²SCAN": 0.1, "HISS": 0.09, "r²SCAN": 0.1}, "part_of_each_relaxation_energy_from_ions_beyond_the_cell_eV": 0.09, "states": [{"charge": 1, "net_spin_μB": 1, "structure_in_HSE06": "One N lies 0.67 Å from a 4-fold site of C, with 1 N at 1.34 Å and 2 Si at 1.78 Å. One N lies 0.67 Å from a 4-fold site of C, with 1 N at 1.34 Å and 2 Si at 1.74 to 1.76 Å. Those two atoms are 1.34 Å apart.", "relaxation_is_a_rough_one_from_an_extended_curve_in": "r²SCAN", "relaxation_energy_eV": {"HSE06": 0.5, "DD-r²SCAN": 0.5, "HISS": 0.58, "r²SCAN": 0.39}, "phonon_energy_meV": {"HSE06": 63, "DD-r²SCAN": 66, "HISS": 71, "r²SCAN": 59}, "Huang_Rhys_factor": {"HSE06": 7.2, "DD-r²SCAN": 7.0, "HISS": 7.7, "r²SCAN": 5.9}}, {"charge": 0, "net_spin_μB": 0, "structure_in_HSE06": "One N lies 0.68 Å from a 4-fold site of C, with 1 N at 1.39 Å and 2 Si at 1.71 Å. One N lies 0.72 Å from a 4-fold site of C, with 1 N at 1.39 Å and 2 Si at 1.69 to 1.71 Å. Those two atoms are 1.39 Å apart.", "relaxation_energy_eV": {"HSE06": 0.56, "DD-r²SCAN": 0.55, "HISS": 0.62, "r²SCAN": 0.47}, "phonon_energy_meV": {"HSE06": 68, "DD-r²SCAN": 71, "HISS": 76, "r²SCAN": 66}, "Huang_Rhys_factor": {"HSE06": 7.7, "DD-r²SCAN": 7.2, "HISS": 7.7, "r²SCAN": 6.5}}], "electron_capture": {"reaction": "N_C–N_i(+1) + e⁻ → N_C–N_i(0)", "centre": "attractive", "energy_released_eV": {"HSE06": 2.88, "DD-r²SCAN": 3.1, "HISS": 3.24, "r²SCAN": 2.62}, "barrier_rests_on_an_extended_curve_in": "HSE06 and r²SCAN", "barrier_on_the_curves_eV": {"HSE06": "over 2.5", "DD-r²SCAN": "over 2.5", "HISS": "over 2.5", "r²SCAN": "over 2.5"}, "Marcus's_barrier_eV": {"HSE06": "over 2.5", "DD-r²SCAN": "over 2.5", "HISS": "over 2.5", "r²SCAN": "over 2.5"}, "emitted_light_eV": {"HSE06": 2.32, "DD-r²SCAN": 2.54, "HISS": 2.62, "r²SCAN": 2.15}, "its_width_at_0_K_eV": {"HSE06": 0.48, "DD-r²SCAN": 0.48, "HISS": 0.52, "r²SCAN": 0.45}, "doubts_on_the_cross_section": "In HSE06 the capture releases over three times its relaxation energy, where one vibration gives far too little, and other routes usually take over. An attractive centre often captures much faster through its hydrogen-like states.", "direct_multiphonon_cross_section_at_300_K_cm²": {"HSE06": "under 1e-24", "DD-r²SCAN": "under 1e-24", "HISS": "under 1e-24", "r²SCAN": "under 1e-24"}, "in_HSE06": {"coupling_eV_per_u½Å": 0.028, "coupling_taken_at": "N_C–N_i(0)", "Sommerfeld_factor_at_300_K": 9.5}}, "hole_capture": {"reaction": "N_C–N_i(0) + h⁺ → N_C–N_i(+1)", "centre": "neutral", "energy_released_eV": {"HSE06": 0.26, "DD-r²SCAN": 0.41, "HISS": 0.44, "r²SCAN": -0.02}, "barrier_rests_on_an_extended_curve_in": "r²SCAN", "barrier_on_the_curves_eV": {"HSE06": 0.03, "DD-r²SCAN": 0.01, "HISS": 0.01}, "Marcus's_barrier_eV": {"HSE06": 0.03, "DD-r²SCAN": 0.01, "HISS": 0.01, "r²SCAN": 0.12}, "absorbed_light_that_frees_the_carrier_eV": {"HSE06": 0.83, "DD-r²SCAN": 0.96, "HISS": 1.06, "r²SCAN": 0.45}, "direct_multiphonon_cross_section_at_300_K_cm²": {"HSE06": 2.3e-16, "DD-r²SCAN": 5e-16, "HISS": 3.9e-16, "r²SCAN": 7.2e-18}, "its_range_among_the_hybrids_in_decades": 0.3, "in_HSE06": {"coupling_eV_per_u½Å": 0.015, "coupling_taken_at": "N_C–N_i(+1)", "Sommerfeld_factor_at_300_K": 1.0, "coefficient_at_300_K_cm³_per_s": 2.1e-09, "cross_section_cm²": {"150 K": 3.3e-16, "450 K": 1.9e-16}, "its_activation_energy_near_300_K_eV": -0.01}}, "agreement_between_methods": {"the_level_lies": {"in the gap's lower half": "HSE06, DD-r²SCAN and HISS", "outside the gap": "r²SCAN"}, "the_lower_barrier_on_the_curves_is": {"the hole's": "HSE06, DD-r²SCAN, HISS and r²SCAN"}, "the_electron's_capture_is": {"inverted": "HSE06, DD-r²SCAN, HISS and r²SCAN"}, "the_hole's_capture_is": {"not inverted": "HSE06, DD-r²SCAN, HISS and r²SCAN"}, "range_of_λ_among_the_hybrids_as_percent_of_its_mean": 13}, "atoms_in_HSE06": {"orbital_that_takes_the_carrier": "By Löwdin's projections at x = 0.5 and one k-point, which can make like atoms differ, it has 52% on N2 (mostly p) and 11% on N1 (mostly p), and 5% on the half of the atoms that is furthest from the defect.", "bonds_and_near_distances_that_change_most_Å_from_+1_to_0": ["Si4–N2 1.777 → 1.712", "Si3–N2 1.776 → 1.712", "N2–N1 1.339 → 1.394", "Si2–N1 1.764 → 1.709", "Si1–N1 1.740 → 1.689", "Si5–C1 1.878 → 1.843"], "columns": "atom | place at x = 0, in Å from the defect's middle | move to x = 1, in Å | moments at x = 0 and 1, in μB | Bader charges likewise", "nearest_atoms": ["N1 | -0.01 0.55 -0.39 | 0.03 0.06 -0.03 | 0.16 0.00 | -1.42 -1.60", "N2 | 0.01 -0.55 0.39 | 0.00 -0.06 -0.09 | 0.47 0.00 | -1.22 -1.62", "Si1 | -0.01 0.13 -2.08 | 0.03 0.02 0.04 | 0.03 0.00 | 2.94 2.96", "Si2 | 0.04 2.02 0.58 | -0.02 -0.02 -0.01 | 0.03 0.00 | 2.94 2.96", "Si3 | 1.67 -1.03 0.78 | -0.07 -0.01 -0.05 | 0.03 0.00 | 2.93 2.96", "Si4 | -1.65 -1.07 0.74 | 0.07 0.02 -0.01 | 0.03 0.00 | 2.93 2.96", "C1 | 1.56 -2.71 0.02 | 0.03 -0.04 0.01 | 0.04 0.00 | -2.83 -2.88", "C2 | -1.54 -0.91 2.58 | -0.01 -0.01 0.01 | 0.04 0.00 | -2.84 -2.88", "Si5 | 3.12 -3.56 0.65 | 0.00 -0.01 0.00 | 0.01 0.00 | 2.87 2.88"]}, "curves_in_HSE06": {"columns": "x | Q in u½Å | the cell's energy in eV above its own minimum, of N_C–N_i(+1) | of N_C–N_i(0). Brackets mark a point that the curve leaves out, as one charge's electrons are changing their state there or before it, and a dash one that wasn't obtained.", "points": ["-2.57 | -2.44 | 2.576 | (4.917)", "-1.85 | -1.75 | 1.384 | 3.340", "-1.19 | -1.13 | 0.592 | 2.087", "-0.57 | -0.54 | 0.139 | 1.125", "0.00 | 0.00 | 0.000 | 0.472", "0.25 | 0.24 | 0.027 | 0.269", "0.50 | 0.47 | 0.106 | 0.121", "0.75 | 0.71 | 0.236 | 0.031", "1.00 | 0.95 | 0.410 | 0.000", "1.53 | 1.45 | (0.690) | 0.145", "2.08 | 1.97 | – | 0.606", "2.64 | 2.50 | – | 1.402", "3.22 | 3.05 | – | 2.598"]}, "host_crystal": {"primitive_cell_Å": ["3.0779 0.0000 0.0000", "-1.5390 2.6655 0.0000", "0.0000 0.0000 10.0772"], "supercell_matrix": [[0, 4, 0], [2, -1, -1], [-5, -2, 0]], "nearest_image_Å": 12.3, "means_over_directions_in_r²SCAN": {"optical_permittivity": 6.64, "static_permittivity": 10.0, "mean_longitudinal_optical_phonon_meV": 121}, "masses_of_one_band_and_valley_in_HSE06": {"electron": {"density_of_states": 0.35, "harmonic_mean": 0.34}, "hole": {"density_of_states": 1.6, "harmonic_mean": 0.68}}}, "notes_on_the_results": {"notes_with_values_in_HSE06_unless_they_name_another_method": ["This N_C–N_i(+1) lies 0.49 eV above the lowest that was found at that charge, which lies on the quasi-cubic site of C. The level between the two charges' lowest states, which needs a change of site, is at 0.75 eV from the valence band's edge.", "In r²SCAN the level lies outside the gap, so one of the two charges would give up its carrier to a band.", "In r²SCAN the curves leave out one or more points at or between the minima, from where the energy or slope breaks from their trend, so barriers beyond that are less sure."]}, "run_times": ["HSE06 relaxation and search for lower electronic states in our DFT code, 4 runs (161 atoms): 24 to 57 s each on one H100.", "HSE06 in our DFT code: both charges' relaxations, the points of both curves, and the searches for lower electronic states (161 atoms): 203 s on one H100.", "HSE06 relaxation of the perfect supercell, and band edges in the primitive cell, in our DFT code (160 atoms): 14 s on one H200.", "HSE06 electron–phonon couplings with the band edges in our DFT code (161 atoms): 187 s on one H100.", "DD-r²SCAN in our DFT code: both charges' relaxations, the points of both curves, and the searches for lower electronic states (161 atoms): 288 s on one H100.", "DD-r²SCAN relaxation of the perfect supercell, and band edges in the primitive cell, in our DFT code (160 atoms): 15 s on one H200.", "HISS in our DFT code: both charges' relaxations, the points of both curves, and the searches for lower electronic states (161 atoms): 241 s on one H100.", "HISS relaxation of the perfect supercell, and band edges in the primitive cell, in our DFT code (160 atoms): 38 s on one H200.", "r²SCAN in our DFT code: both charges' relaxations, the points of both curves, and the searches for lower electronic states (161 atoms): 1,158 s on 32 vCPUs (AMD EPYC 9755).", "r²SCAN relaxation of the perfect supercell, and band edges in the primitive cell, in our DFT code (160 atoms): 17 s on 32 vCPUs (AMD EPYC)."]}